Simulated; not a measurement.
{"formula": "YSc2N3", "space_group": "Immm", "property": "Raman spectrum", "method": {"name": "harmonic modes at Γ, from force constants, Born charges and Raman tensors by perturbation theory in r²SCAN, with Placzek's formula for a powder's areas at 532 nm and 300 K, off resonance", "program": "The DFT code, with our own scripts for the modes, their symmetries and their areas", "known_error": "In our tests on 40 insulators, half of 110 measured Raman lines were met within 1.4%, and nine in ten within 7%; the line of largest area was the one that is measured strongest in 8 of 10 crystals (whose spectra we took from memory), and no efficiency was set against a measured one."}, "notes": ["Strongest means of largest area. Widths aren't calculated, and a narrow line may stand taller.", "Only a few kinds of bond are examined in naming a mode's motion, so it may also stretch others."], "caution": "Some of these results are doubtful; see the notes after them.", "structure": {"cell": {"a": 3.27, "b": 4.663, "c": 9.843}, "sites": [["Y", "2a", 0, 0, 0], ["Sc", "4i", 0, 0, 0.3315], ["N", "2d", 0.5, 0, 0.5], ["N", "4j", 0.5, 0, 0.1762]], "relaxed_in": "r²SCAN", "starting_structure": "a calculated one from the Alexandria database"}, "values": {"lines_allowed_by_symmetry": 6, "strongest_line_cm-1": 351, "strongest_line_percent_of_area": 51, "strongest_line_efficiency_1e-9_per_cm_per_sr": 300, "total_efficiency_1e-9_per_cm_per_sr": 580, "lines": [{"frequency_cm-1": 205, "symmetry": "B2g", "area_percent_of_strongest": 1, "kinetic_energy_and_motion": "Sc 99%"}, {"frequency_cm-1": 234, "symmetry": "B3g", "area_percent_of_strongest": 11, "kinetic_energy_and_motion": "Sc 87%; stretches Sc–N"}, {"frequency_cm-1": 351, "symmetry": "Ag", "area_percent_of_strongest": 100, "kinetic_energy_and_motion": "Sc 100%"}, {"frequency_cm-1": 453, "symmetry": "B2g", "area_percent_of_strongest": 1, "kinetic_energy_and_motion": "N 99%; stretches Y–N and Sc–N"}, {"frequency_cm-1": 457, "symmetry": "B3g", "area_percent_of_strongest": 57, "kinetic_energy_and_motion": "N 87%"}, {"frequency_cm-1": 557, "symmetry": "Ag", "area_percent_of_strongest": 24, "kinetic_energy_and_motion": "N 100%; stretches Y–N and Sc–N"}], "optical_modes_by_where_symmetry_allows_them": {"Raman": "2Ag + 2B2g + 2B3g", "infrared": "3B1u + 3B2u + 3B3u"}, "mean_electronic_permittivity": 10.2}, "ground_state": {"method": "r²SCAN", "program": "dft", "energy_above_hull_meV_per_atom": 62, "magnetic_order": "none"}, "notes_on_the_results": {"notes": ["In the vibration at 351 cm⁻¹, with the largest move of an atom taken as 0.1 Å, the first-order changes of length include −0.07 to +0.07 Å for Sc–N (2.24 to 2.33 Å long, and changing most at 2.24).", "For the three strongest lines, the sites with at least 15% of the kinetic energy are: Sc (100%) in the Ag line at 351 cm⁻¹; N2 (87%) in the B3g line at 457 cm⁻¹; N2 (100%) in the Ag line at 557 cm⁻¹. An element's sites are numbered in the structure's order.", "With a least direct gap of only 0.93 eV in r²SCAN, the Raman strengths are rough, and in our test a gap of 1.2 eV gave ZnO the wrong strongest line. They grow fast as a gap narrows, so any error in the gap shows in them, and a laser of 2.33 eV that is near the real gap, or above it, gives other strengths, by resonance.", "A separate calculation of its harmonic spectrum, by frozen waves, found no imaginary mode at its own wavevectors.", "The remaining notes are on the crystal's structure and ground state.", "In r²SCAN, a gap as narrow as this crystal's is often half the real one, or less."]}, "run_times": {"this_property": ["r²SCAN DFPT Γ-point phonons, permittivity and Born charges with their ground state (6 atoms, 320 k-points, 2,160-point k-mesh for the density and further k-points of its own for the field's response): 1.9 min on 16 vCPUs (Intel Xeon).", "r²SCAN DFPT Raman tensors and χ⁽²⁾ with their ground state (6 atoms, 7×7×7 k-mesh, 19×19×19 k-mesh for the density and further k-points of its own for the field's response): 2.1 min on 16 vCPUs (Intel Xeon).", "Together these used 63 vCPU-minutes."]}}